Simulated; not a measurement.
{"material": "amorphous In₅₅Ga₁₇Zn₁₇Si₁₁ oxide", "family": "amorphous oxide semiconductors", "design": {"base": "In", "second": "Ga", "second_percent": 17, "third": "Zn", "third_percent": 17, "fourth": "Si", "fourth_percent": 11}, "nominal_atomic_percent": {"Ga": 6.88, "In": 22.27, "O": 59.51, "Si": 4.45, "Zn": 6.88}, "method": "One cell of this glass, which learned potentials quenched from the melt and DFT then relaxed. One cell's values scatter about the glass's. Springs kept the hot anions from pairing. So fast a quench leaves more disorder than a real glass has, and the composition may really crystallise or unmix. VASP then calculated the cells in r²SCAN+rVV10 at one k-point, without spin. A cell counts as relaxed if no force is over 0.15 eV/Å. A learned potential proposes how the ions follow a strain or a field, and directions in which it slides are pinned. That can leave one cell's modulus a fifth too high. The moduli are Voigt's averages, an upper bound. Neighbours are counted within 1.32 times the cation's usual distance to its three nearest anions, and their means are over the cations. The mean bond length averages each kind of bond's median. The formation energy is from the elements' crystals and molecules, whose runs had their own cutoff and k-meshes, with no correction. The electrons' responses are plain r²SCAN's. ε∞ is from our DFT code, by perturbation theory on a 3×3×3 mesh, with the cells as VASP had relaxed them. The ions' part of κ is VASP's, with Born charges from a finite field at one k-point. The spectrum is VASP's, of independent electrons on a 3×3×3 mesh, with the empty bands raised by HSE06's shift. Tauc's line is fitted where α is 30,000 to 200,000 per cm, and no gap is given where it ends well below the cells' lowest transitions. The index is at 633 nm, from our DFT code's ε∞, with that spectrum's dispersion.", "check_against_measurements": {"summary": "Against measurements on dense films and bulk glasses of oxides and oxynitrides, this method's mean error, and its root-mean-square error in a change, were: density 1% low and 5% (45 cases); Young's modulus 18% low and 21% (29 cases); index 1% high and 3% (34 cases); dielectric constant κ 3% low and 37% (76 cases); Tauc gap 13% low and 23% (31 cases, and 1 with no value). Over amorphous materials of all sorts, they were 1% high and 2% for 50 bond lengths, and 1% high and 13% for 53 coordination numbers. No formation energy or thermal conductivity was compared. Those cases had ε∞ from VASP's finite field at one k-point, so the index and κ with our DFT code's ε∞ haven't been compared with measurements.", "properties": {"density": {"bar": "met", "least_change_taken_as_resolved": "12%"}, "Young's modulus": {"bar": "missed, with an error in a change of 21% (23% among films), against a bar of 11% and 64% for predicting no change", "least_change_taken_as_resolved": "26%"}, "refractive index": {"bar": "missed, with an error in a change of 4.1% among films, against a bar of 3.5% and 19% for predicting no change", "least_change_taken_as_resolved": "7%"}, "dielectric constant κ": {"bar": "missed, with an error in a change of 37% (45% among films), against a bar of 15% and 90% for predicting no change", "least_change_taken_as_resolved": "57%"}, "mean bond length": {"bar": "missed, with an error in a change of 2.7% among films, against a bar of 2% and 22% for predicting no change", "least_change_taken_as_resolved": "4%"}, "mean coordination number": {"bar": "missed, with an error in a change of 13% (15% among films), against a bar of 10% and 69% for predicting no change", "least_change_taken_as_resolved": "17%"}}}, "atoms_in_the_cell": {"Ga": 7, "In": 23, "O": 62, "Si": 5, "Zn": 7}, "density_g_per_cm3": 5.911, "youngs_modulus_gpa": 103.083, "mean_coordination": 4.952, "mean_bond_length_angstrom": 2.046, "formation_energy_ev_per_atom": -1.959, "static_dielectric_constant": 14.546, "refractive_index": 2.029, "bulk_modulus_gpa": 102.065, "shear_modulus_gpa": 38.704, "electronic_dielectric_constant": 3.936, "hse06_gap_between_levels_at_gamma_ev": 2.28, "failures": [], "structure_from_the_learned_potential": {"cubic_cell_side_angstrom": 11.004, "positions_angstrom": {"Ga": [[3.634, 4.682, 6.788], [3.638, 5.817, 3.327], [10.028, 1.564, 1.322], [1.529, 9.554, 3.951], [5.151, 9.706, 10.618], [0.188, 7.987, 5.918], [0.799, 0.564, 9.714]], "In": [[4.016, 3.68, 10.126], [8.922, 5.495, 6.347], [9.026, 10.059, 3.36], [4.557, 8.858, 2.49], [9.591, 2.503, 8.032], [4.002, 7.991, 5.802], [0.297, 1.613, 4.567], [10.355, 7.907, 9.489], [10.747, 5.029, 0.353], [8.163, 2.055, 4.973], [6.152, 3.184, 7.658], [5.557, 0.283, 4.858], [1.945, 3.488, 1.854], [0.747, 4.679, 5.071], [8.367, 10.831, 10.448], [1.108, 5.515, 8.22], [8.954, 4.41, 2.819], [6.035, 4.541, 4.658], [2.199, 8.803, 8.744], [3.375, 0.767, 1.759], [6.101, 5.907, 1.078], [0.966, 9.701, 0.932], [2.763, 6.822, 0.094]], "O": [[4.637, 5.722, 10.597], [4.988, 2.299, 9.022], [7.487, 9.614, 7.1], [8.038, 6.753, 0.984], [3.54, 8.878, 10.347], [8.097, 9.618, 1.331], [2.671, 3.987, 8.384], [1.603, 2.799, 5.754], [7.281, 3.191, 3.394], [6.598, 1.401, 6.469], [1.826, 8.05, 4.938], [3.445, 7.141, 2.067], [7.557, 3.899, 6.192], [10.474, 4.322, 7.15], [10.541, 5.654, 2.323], [6.692, 7.894, 5.312], [0.457, 7.625, 7.692], [4.973, 10.471, 1.293], [9.955, 0.922, 3.051], [3.063, 9.454, 6.989], [5.107, 4.802, 2.673], [1.964, 1.797, 3.148], [4.45, 6.179, 4.947], [0.309, 2.232, 9.147], [2.759, 6.784, 8.915], [2.014, 0.346, 0.107], [0.828, 7.806, 0.124], [7.53, 0.156, 4.252], [8.565, 8.636, 10.09], [10.402, 0.123, 0.225], [3.84, 0.817, 5.985], [1.902, 4.888, 0.247], [7.94, 3.285, 9.229], [1.51, 10.883, 5.267], [0.45, 9.794, 9.253], [4.748, 1.563, 3.342], [5.184, 5.098, 7.693], [8.818, 0.537, 8.503], [6.113, 7.424, 2.802], [8.638, 8.057, 3.523], [1.969, 0.574, 7.882], [8.762, 4.262, 0.66], [6.364, 10.705, 9.739], [10.503, 5.828, 9.519], [10.142, 9.433, 5.514], [10.09, 3.493, 4.327], [2.186, 4.742, 3.494], [6.126, 8.16, 0.114], [0.005, 3.063, 1.253], [8.081, 7.016, 7.408], [3.719, 2.733, 0.986], [4.54, 9.488, 4.456], [6.321, 3.657, 0.426], [0.019, 9.163, 2.843], [10.464, 6.432, 5.136], [2.538, 9.883, 2.456], [7.732, 5.775, 4.182], [5.444, 7.936, 7.519], [9.777, 1.382, 6.137], [2.129, 5.635, 6.356], [4.521, 3.509, 5.644], [8.304, 1.757, 0.461]], "Si": [[7.795, 3.227, 10.865], [7.274, 7.34, 3.919], [7.732, 8.255, 0.478], [6.985, 8.101, 6.92], [2.604, 10.964, 6.527]], "Zn": [[6.744, 0.211, 7.967], [10.401, 7.305, 3.134], [1.698, 2.48, 7.696], [9.299, 10.497, 6.845], [5.567, 2.87, 2.126], [4.813, 6.615, 8.826], [3.301, 2.291, 4.656]]}}, "structure_relaxed_by_dft": {"cubic_cell_side_angstrom": 10.985, "positions_angstrom": {"Ga": [[3.648, 4.684, 6.767], [3.631, 5.805, 3.334], [10.0, 1.565, 1.325], [1.53, 9.537, 3.933], [5.125, 9.695, 10.599], [0.196, 7.974, 5.9], [0.773, 0.57, 9.696]], "In": [[4.044, 3.667, 10.105], [8.913, 5.497, 6.331], [9.01, 10.041, 3.351], [4.552, 8.851, 2.485], [9.576, 2.516, 8.002], [3.991, 7.965, 5.806], [0.303, 1.612, 4.566], [10.292, 7.882, 9.438], [10.717, 5.047, 0.346], [8.163, 2.045, 4.946], [6.148, 3.174, 7.631], [5.551, 0.275, 4.855], [1.929, 3.489, 1.843], [0.748, 4.671, 5.074], [8.347, 10.821, 10.428], [1.12, 5.503, 8.219], [8.944, 4.403, 2.808], [6.036, 4.523, 4.643], [2.169, 8.789, 8.738], [3.357, 0.77, 1.748], [6.093, 5.894, 1.085], [0.963, 9.668, 0.909], [2.756, 6.806, 0.097]], "O": [[4.629, 5.715, 10.593], [5.008, 2.272, 9.01], [7.478, 9.612, 7.081], [8.03, 6.746, 0.989], [3.5, 8.87, 10.358], [8.072, 9.61, 1.338], [2.692, 3.981, 8.375], [1.613, 2.798, 5.748], [7.269, 3.178, 3.373], [6.6, 1.408, 6.446], [1.834, 8.023, 4.915], [3.432, 7.13, 2.071], [7.566, 3.895, 6.181], [10.473, 4.325, 7.129], [10.537, 5.644, 2.32], [6.692, 7.85, 5.327], [0.452, 7.605, 7.676], [4.973, 10.474, 1.292], [9.931, 0.925, 3.061], [3.052, 9.426, 6.987], [5.101, 4.791, 2.671], [1.946, 1.789, 3.133], [4.451, 6.146, 4.967], [0.305, 2.251, 9.132], [2.759, 6.776, 8.9], [2.005, 0.347, 0.101], [0.806, 7.773, 0.098], [7.512, 0.153, 4.226], [8.524, 8.63, 10.068], [10.375, 0.118, 0.23], [3.839, 0.81, 5.982], [1.883, 4.885, 0.238], [7.925, 3.288, 9.199], [1.509, 10.863, 5.258], [0.413, 9.773, 9.235], [4.732, 1.548, 3.339], [5.203, 5.088, 7.691], [8.813, 0.553, 8.493], [6.098, 7.41, 2.811], [8.631, 8.041, 3.523], [1.948, 0.563, 7.872], [8.734, 4.273, 0.652], [6.349, 10.681, 9.715], [10.463, 5.806, 9.483], [10.128, 9.423, 5.503], [10.069, 3.487, 4.322], [2.187, 4.714, 3.502], [6.097, 8.142, 0.131], [10.974, 3.07, 1.247], [8.102, 7.021, 7.429], [3.704, 2.731, 0.977], [4.541, 9.457, 4.461], [6.297, 3.653, 0.416], [0.017, 9.153, 2.822], [10.446, 6.419, 5.118], [2.54, 9.865, 2.436], [7.728, 5.755, 4.168], [5.445, 7.928, 7.529], [9.772, 1.38, 6.124], [2.133, 5.642, 6.347], [4.535, 3.485, 5.641], [8.278, 1.762, 0.458]], "Si": [[7.775, 3.23, 10.836], [7.268, 7.323, 3.919], [7.709, 8.247, 0.484], [6.985, 8.091, 6.931], [2.599, 10.939, 6.52]], "Zn": [[6.729, 0.226, 7.953], [10.399, 7.293, 3.132], [1.714, 2.477, 7.691], [9.291, 10.491, 6.84], [5.551, 2.849, 2.118], [4.819, 6.606, 8.824], [3.294, 2.294, 4.639]]}}, "run_times": ["r²SCAN response to a field in our DFT code, 4 runs (101 to 104 atoms): 29 to 35 s each on one H100."]}